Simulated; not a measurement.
{"formula": "VCo3", "space_group": "Pm-3m", "property": "surface energy and work function", "of": {"face": "(1 1 0)", "termination": "half a plane of Co, with VCo at 1.24 Å beneath it as cut"}, "method": {"name": "r²SCAN on a slab", "program": "dft", "known_error": "In our r²SCAN tests on four faces of Fe and Ni, work functions were 0.25 to 1.0 eV too low, and Fe's mean surface energy matched measurement; other magnets' are untested."}, "notes": ["The slab was started in the crystal's magnetic order, and no other was tried at the face.", "The surface stress is rough: in our test on one face of a metal, it went from 0.8 to 1.9 N/m with the mesh and the thickness.", "The moments are sizes, for each element's outermost atoms, however deep those lie. Each is within a sphere whose radius is about 0.4 of its atom's shortest bond, so a change in that bond at the face changes the value by that alone.", "The cut leaves half of one plane on each side, and a face that ends in a whole plane can have very different values.", "The cut breaks 34.4 Co–Co (2.48 Å) and 34.4 V–Co (2.48 Å) bonds per nm², for the two new faces together.", "The slab is bare and stoichiometric. A learned potential (PET-OMat) chose its cut and starting positions, from which r²SCAN relaxed it. A reconstruction may have been missed, and no other thickness was tried.", "The remaining notes are on the crystal's structure and ground state.", "r²SCAN puts the magnetic metals Cr, Fe and Co too low in energy beside many of their compounds, so one that has been made can seem unstable, most of all where that element is among its competing phases.", "r²SCAN can give a metal moments that are too large, or that the real one lacks, and can choose the wrong order."], "caution": "The crystal's structure or ground state is in some doubt; see the notes after the results.", "values": {"surface_energy_J_per_m2": 2.92, "work_function_eV": 4.62, "tensile_surface_stress_averaged_over_directions_N_per_m": 0.8, "outer_atoms_move_out_from_slab_middle_A": {"Co": -0.11}, "moment_within_spheres_of_topmost_atoms_μB": {"Co": 1.78, "V": 1.76}, "their_moment_within_spheres_in_the_crystal_μB": {"Co": 1.13, "V": 1.11}}, "structure": {"cell": {"a": 3.512}, "sites": [["V", "1a", 0, 0, 0], ["Co", "3c", 0, 0.5, 0.5]], "relaxed_in": "r²SCAN", "starting_structure": "a calculated one from the Open Quantum Materials Database", "slab": {"atoms": 40, "thickness_A": 12.4, "surface_cell": {"a": 4.97, "b": 7.03, "gamma": 90.0}}}, "ground_state": {"method": "r²SCAN", "program": "dft", "energy_above_hull_meV_per_atom": 42, "magnetic_order": "ferrimagnetic"}, "notes_on_the_results": {"notes": ["Another cut of this face gives 2.83 J/m², as the mean of its two sides.", "The remaining notes are on the crystal's structure and ground state.", "Another structure of this formula, one from the Materials Project in space group P6_3/mmc, lies 7 meV per atom below the crystal."]}, "run_times": {"this_property": ["The learned potential PET-OMat, first guess at the structure, which DFT may not use (4 atoms): 7 s on 4 vCPUs (Intel Xeon).", "The learned potential PET-OMat, screening and relaxations of candidate slabs, 3 runs (at most 96 atoms): from 17 s (1 face) to 69 s (8 faces) on 16 vCPUs, summing to 2.0 min.", "r²SCAN relaxation in a fixed cell, 4 runs (spin-polarised, cell with vacuum): from 97 s (24 atoms, 64 k-points, 4 steps) to 21 min (40 atoms, 48 k-points, 5 steps) on 16 vCPUs (AMD EPYC), summing to 33 min.", "r²SCAN single point, 5 runs (spin-polarised): from 73 s (24 atoms, 121 k-points, cell with vacuum) to 7.9 min (40 atoms, 88 k-points, cell with vacuum) on 16 vCPUs (AMD EPYC), summing to 18 min.", "r²SCAN single point, 3 runs (4 atoms, spin-polarised): from 59 s (4,864 k-points) to 3.5 min (4,752 k-points) on 4 vCPUs (AMD EPYC), summing to 6.7 min.", "Together these used 15 vCPU-hours.", "These runs were for 4 cuts of its faces together."]}}